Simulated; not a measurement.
{"formula": "Sr2IrO3", "space_group": "Immm", "property": "Bader charges", "method": {"name": "r²SCAN, with Bader's analysis of the density", "program": "our DFT code", "known_error": "In our tests on over 100 crystals, our DFT code's and VASP's mean charges of an element differed by 0.01 e in the median, and by about 0.3 e at most, in perchlorates, where our DFT code's match a calculation with all the electrons."}, "notes": ["Sites are numbered by element in the order of the structure's list, and are given only where an element's atoms differ by 0.05 e or more.", "A Bader charge is not an oxidation state: in a salt it's usually smaller, and in an alloy it also counts how the atoms share the space.", "Our own script averages the atoms' charges, and gives any maximum of the density on a bond between two like atoms of a non-metal or metalloid to those atoms.", "Electrons between the atoms, as in an electride, count as an atom's unless the density has a maximum there.", "The values leave out spin–orbit coupling."], "structure": {"cell": {"a": 3.667, "b": 3.825, "c": 12.954}, "sites": [["Sr", "4i", 0, 0, 0.3514], ["Ir", "2a", 0, 0, 0], ["O", "2d", 0.5, 0, 0.5], ["O", "4i", 0, 0, 0.1614]], "relaxed_in": "r²SCAN", "starting_structure": "a calculated one from the Alexandria database"}, "values": {"mean_charges_e": {"Sr": 1.56, "Ir": 0.75, "O": -1.29}, "charges_of_unlike_sites_e": {"O1": -1.16, "O2": -1.35}, "mean_basin_volumes_Å3": {"Sr": 16.2, "Ir": 18.4, "O": 13.3}}, "ground_state": {"method": "r²SCAN", "program": "our DFT code", "energy_above_hull_meV_per_atom": 97, "magnetic_order": "none"}, "notes_on_the_results": {"notes": ["The remaining notes are on the crystal's structure and ground state.", "Spin–orbit coupling takes the ground state's density of states at the Fermi level from 0.25 to 0.31 per eV per atom."]}, "run_times": {"this_property": ["Our DFT code, r²SCAN single point with Bader charges (6 atoms, 1,125 k-points): 12 s on 4 vCPUs (AMD EPYC)."]}}